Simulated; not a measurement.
{"formula": "Mg4Ni", "space_group": "I4/m", "property": "plasma frequency and Fermi velocity", "method": {"name": "r²SCAN", "program": "The DFT code and BoltzTraP2 26.3.1", "known_error": "In our tests on 28 metals, its plasma frequencies missed the measured ones by 13% in the median and were mostly too high, most of all in the magnets Fe and FeSn, at 1.7 and 2.6 times the measured."}, "notes": ["BoltzTraP2 interpolated the bands from 2256 irreducible k-points. The sums over the Fermi surface are at 300 K, without spin–orbit coupling. The plasma frequency is Drude's, unscreened. All electrons are taken to have one mean free path λ, which isn't calculated. Correlations that make electrons heavier are left out."], "values": {"plasma_frequency_eV": 5.16, "rms_fermi_velocity_1e5_m_per_s": 7.61, "resistivity_times_mean_free_path_1e-16_ohm_m2": 14.8, "lowest_plasma_frequency_eV": 4.94, "highest_plasma_frequency_eV": 5.27, "resistivity_times_mean_free_path_along_best_axis_1e-16_ohm_m2": 14.6, "resistivity_times_mean_free_path_along_worst_axis_1e-16_ohm_m2": 15.4}, "structure": {"cell": {"a": 7.66, "c": 3.168}, "sites": [["Mg", "8h", 0.2334, 0.4237, 0], ["Ni", "2a", 0, 0, 0]], "relaxed_in": "r²SCAN", "starting_structure": "a calculated one from the Alexandria database"}, "ground_state": {"method": "r²SCAN", "program": "dft", "energy_above_hull_meV_per_atom": 21, "magnetic_order": "none"}, "notes_on_the_results": {"notes": ["The plasma frequency is 5.27 eV in the ab plane and 4.94 along c, with a root mean square of 5.16. On their own k-mesh, these sums have 0.33 states per eV and atom at the Fermi level.", "The resistivity times λ is 14.6 × 10⁻¹⁶ Ω m² in the ab plane and 15.4 along c, with a harmonic mean of 14.8."]}, "run_times": {"this_property": ["r²SCAN single point with band energies, 5 runs (5 atoms, 648 k-points): from 11 s (bands at 143 k-points) to 41 s (bands at 320 k-points) on 4 vCPUs (AMD EPYC), summing to 95 s.", "r²SCAN single point with band energies, 2 runs (5 atoms, 648 k-points): 9 s (bands at 791 k-points) and 15 s (bands at 2,256 k-points) on 16 vCPUs (AMD EPYC).", "BoltzTraP2, band interpolation and Boltzmann transport, 4 runs (5 atoms, 4 bands): from 12 s (143 irreducible k-points) to 33 s (2,256 irreducible k-points) on 4 vCPUs (Intel Xeon), summing to 70 s.", "Together these used 17 vCPU-minutes."]}}